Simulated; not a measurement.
{"formula": "C9H3Cl2NO2S", "space_group": "C2/c", "property": "electric field gradients and quadrupole couplings", "method": {"name": "r²SCAN+rVV10", "program": "dft", "known_error": "In our tests on 74 crystals, 83 quadrupole couplings of various elements lay typically 10% from the measured ones, and within 25% four times in five, though small ones can be far off."}, "notes": ["The gradients are for atoms at rest. Vzz is the tensor's principal value of largest size. A coupling is the size of eQVzz/h, for the isotope's tabulated quadrupole moment Q (Stone, IAEA, INDC(NDS)-0833, 2021). A site's number counts its element's sites in the structure's order.", "Our tests had no ²H, and no ¹⁴N in a molecule. Where water or a CH₃, NH₃ or NH₄ group turns, a measured coupling is an average, and can be far smaller.", "The remaining notes are on the crystal's structure and ground state.", "In a crystal of molecules, the gap in r²SCAN+rVV10 was typically 35 to 45% narrower than by G₀W₀ in our tests."], "caution": "Some of these results are doubtful; see the notes after them.", "structure": {"cell": {"a": 18.091, "b": 5.794, "c": 18.67, "beta": 111.01}, "sites": [["C", "8f", 0.0297, 0.1904, 0.1145], ["C", "8f", 0.072, 0.1692, 0.0674], ["C", "8f", 0.1017, 0.1842, 0.6293], ["C", "8f", 0.113, 0.0431, 0.576], ["C", "8f", 0.1166, 0.2741, 0.9713], ["C", "8f", 0.1503, 0.3794, 0.8695], ["C", "8f", 0.1577, 0.0646, 0.9799], ["C", "8f", 0.1949, 0.1802, 0.8745], ["C", "8f", 0.1981, 0.0199, 0.9311], ["H", "8f", 0.009, 0.3298, 0.383], ["H", "8f", 0.1262, 0.353, 0.6472], ["H", "8f", 0.2316, 0.138, 0.4367], ["O", "8f", 0.0759, 0.3367, 0.0168], ["O", "8f", 0.1603, 0.0955, 0.5346], ["N", "8f", 0.1139, 0.4244, 0.9177], ["S", "8f", 0.0415, 0.0527, 0.6701], ["Cl", "8f", 0.138, 0.4198, 0.2973], ["Cl", "8f", 0.2449, 0.1299, 0.8133]], "relaxed_in": "r²SCAN+rVV10", "starting_structure": "a measured one from the Crystallography Open Database"}, "values": {"sites": {"C1": {"Vzz_1e21_V_per_m2": -1.84, "asymmetry": 0.69}, "C2": {"Vzz_1e21_V_per_m2": 3.13, "asymmetry": 0.71}, "C3": {"Vzz_1e21_V_per_m2": -1.63, "asymmetry": 0.81}, "C4": {"Vzz_1e21_V_per_m2": 3.2, "asymmetry": 0.67}, "C5": {"Vzz_1e21_V_per_m2": -1.99, "asymmetry": 0.65}, "C6": {"Vzz_1e21_V_per_m2": 2.06, "asymmetry": 0.78}, "C7": {"Vzz_1e21_V_per_m2": -2.77, "asymmetry": 0.89}, "C8": {"Vzz_1e21_V_per_m2": 2.65, "asymmetry": 0.84}, "C9": {"Vzz_1e21_V_per_m2": 2.41, "asymmetry": 0.26}, "H1": {"Vzz_1e21_V_per_m2": 2.8, "asymmetry": 0.1, "isotope": "2H", "quadrupole_coupling_size_MHz": 0.193, "highest_NQR_line_MHz": 0.15}, "H2": {"Vzz_1e21_V_per_m2": 2.99, "asymmetry": 0.09, "isotope": "2H", "quadrupole_coupling_size_MHz": 0.207, "highest_NQR_line_MHz": 0.16}, "H3": {"Vzz_1e21_V_per_m2": 2.8, "asymmetry": 0.07, "isotope": "2H", "quadrupole_coupling_size_MHz": 0.194, "highest_NQR_line_MHz": 0.149}, "O1": {"Vzz_1e21_V_per_m2": 16.5, "asymmetry": 0.65, "isotope": "17O", "quadrupole_coupling_size_MHz": 10.2, "highest_NQR_line_MHz": 2.87}, "O2": {"Vzz_1e21_V_per_m2": 17.0, "asymmetry": 0.74, "isotope": "17O", "quadrupole_coupling_size_MHz": 10.5, "highest_NQR_line_MHz": 2.91}, "N": {"Vzz_1e21_V_per_m2": -8.51, "asymmetry": 0.1, "isotope": "14N", "quadrupole_coupling_size_MHz": 4.21, "highest_NQR_line_MHz": 3.25}, "S": {"Vzz_1e21_V_per_m2": 17.4, "asymmetry": 0.71, "isotope": "33S", "quadrupole_coupling_size_MHz": 29.1, "highest_NQR_line_MHz": 15.7}, "Cl1": {"Vzz_1e21_V_per_m2": 35.3, "asymmetry": 0.16, "Vzz_axis": "towards a neighbouring C", "isotope": "35Cl", "quadrupole_coupling_size_MHz": 69.7, "highest_NQR_line_MHz": 35.0}, "Cl2": {"Vzz_1e21_V_per_m2": 37.0, "asymmetry": 0.12, "Vzz_axis": "towards a neighbouring C", "isotope": "35Cl", "quadrupole_coupling_size_MHz": 73.0, "highest_NQR_line_MHz": 36.6}}}, "ground_state": {"method": "r²SCAN+rVV10", "program": "dft", "energy_above_hull_meV_per_atom": 347, "magnetic_order": "none"}, "notes_on_the_results": {"notes": ["By Löwdin's projections, Cl1's p orbital along the axis of Vzz holds 1.26 electrons, and the two across it 1.93 each on average; Cl2's p orbital along the axis of Vzz holds 1.25 electrons, and the two across it 1.93 each on average. These counts move charge from anions to cations, so they compare only between sites with like neighbours, and to about 0.03 electron. In our tests such counts followed large changes of a gradient, but not always those of about 10%.", "Where the asymmetry is near 1, Vzz's sign and axis say little."]}, "run_times": {"this_property": ["r²SCAN+rVV10 single point with electric field gradients (72 atoms, 54 k-points): 30 s on 16 vCPUs (Intel Xeon).", "r²SCAN+rVV10 single point (72 atoms, 54 k-points): 1.9 min on 16 vCPUs (Intel Xeon).", "Together these used 38 vCPU-minutes."]}}